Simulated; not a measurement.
{"formula": "CrRhBr6", "space_group": "C2", "property": "effective masses", "method": {"name": "r²SCAN+U+rVV10 without spin–orbit coupling or phonons, as the bare bands' conductivity masses, averaged over each edge's carriers at 300 K", "program": "The DFT code and BoltzTraP2 26.3.1"}, "notes": ["The layers lie in the ab plane.", "A carrier's mass is the harmonic mean over directions.", "The distance to the next band is the least at one k-point, among the states within 0.1 eV of the edge.", "A density-of-states mass is that of one band with both spins which would hold as many carriers.", "The moments are held in their order, which a real crystal may have lost at 300 K. Another order, even of nearly the same energy, can halve or double a heavy mass.", "These masses can depend strongly on the U, and with the same U two codes differed by a quarter in one of our tests. Real carriers in such a crystal may hop as small polarons, which are left out.", "Coordinates of k are in the reciprocal axes of the conventional cell.", "The remaining notes are on the crystal's structure and ground state.", "In our tests on five chlorides and bromides, the gap in r²SCAN with a U was up to 1.5 eV too narrow.", "r²SCAN+U+rVV10 can choose the wrong magnetic order, or give one to a crystal that really has none."], "caution": "Some of these results are doubtful; see the notes after them.", "values": {"electron_mass_mₑ": 2.1, "electron_masses_by_direction_mₑ": {"at 9° from [101]": 1.1, "along b": 3.2, "at 10° from [10−1]": 4.9}, "electron_mass_within_layers_mₑ": 3.1, "electron_density_of_states_mass_mₑ": 2.1, "effective_density_of_conduction_states_at_300_K_per_cm3": 7.9e+19, "conduction_bottom_at": "near k = (0.18, 1, 0.34)", "distance_to_the_next_conduction_band_of_its_spin_eV": 0.02, "distance_to_the_conduction_bottom_of_the_other_spin_eV": 0.16, "hole_mass_mₑ": 3.1, "hole_masses_by_direction_mₑ": {"at 8° from c": 2.3, "along b": 3.2, "at 8° from the normal to the bc plane": 4.8}, "hole_mass_within_layers_mₑ": 3.8, "hole_density_of_states_mass_mₑ": 2.2, "effective_density_of_valence_states_at_300_K_per_cm3": 8.4e+19, "valence_top_at": "zone-boundary point k = (0, 1, 0)", "distance_to_the_next_valence_band_of_its_spin_eV": 0.18, "distance_to_the_valence_top_of_the_other_spin_eV": 0.05}, "structure": {"cell": {"a": 6.304, "b": 10.911, "c": 6.426, "beta": 108.17}, "sites": [["Cr", "2a", 0, 0, 0], ["Rh", "2a", 0, 0.6668, 0], ["Br", "4c", 0.2237, 0.8322, 0.2357], ["Br", "4c", 0.253, 0.0089, 0.7668], ["Br", "4c", 0.2494, 0.659, 0.767]], "relaxed_in": "r²SCAN+U+rVV10 (U = 1 eV on Cr)", "starting_structure": "a calculated one from the Open Quantum Materials Database"}, "ground_state": {"method": "r²SCAN+U+rVV10", "program": "dft", "energy_above_hull_meV_per_atom": 4, "magnetic_order": "ferromagnetic", "kind_of_order_is_decided_in_this_method": false}, "notes_on_the_results": {"notes": ["The gap of these bands, 1.58 eV, is well under HSE06's, 2.68, but HSE06 can overstate the gaps of such compounds, so either may be the nearer.", "The remaining notes are on the crystal's structure and ground state.", "The magnetic order is undecided, since the lowest states are too close to rank with confidence.", "The gap depends on the order: in r²SCAN+U+rVV10 and on the same k-points, another state, with opposed spins and no net moment, has a gap that is 0.13 eV wider."], "on_the_method": {"known_error": "We have no test on magnets or on bands as narrow as its holes', whose masses depend strongly on the functional and the U, and whose real carriers often hop as small polarons."}}, "run_times": {"this_property": ["r²SCAN+U+rVV10 single point with band energies, 6 runs (8 atoms, 288 k-points, spin-polarised): from 12 s (bands at 84 k-points) to 74 s (bands at 320 k-points) on 16 vCPUs, summing to 4.1 min.", "BoltzTraP2, band interpolation and Boltzmann transport (8 atoms, 11 bands, 589 irreducible k-points): 9 s on 4 vCPUs (AMD EPYC).", "Together these used 66 vCPU-minutes."]}}